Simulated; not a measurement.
{"formula": "Mn2FeO4", "space_group": "C2/c", "property": "orbital make-up of the electronic states", "method": {"name": "r²SCAN+U (U = 1.7 eV on Mn and 2.5 eV on Fe), with Löwdin's projections of the states", "program": "our DFT code", "known_error": "In our tests on eleven compounds of Cr to Ni, VASP's U, which acts on other orbitals than our DFT code's, gave the d states 1 to 9 points more of the valence edge, in one made the lowest empty state another band's, and moved the d states' centre up by up to 0.4 eV and the anion's p down by up to 0.6 in the five where those were compared, while another choice of orbitals often changes a share by 10 to 60% of itself."}, "notes": ["Our DFT code projects the states on free atoms' orbitals, made orthogonal by Löwdin's method, and our own script averages over energy, so counts and shares are approximate.", "A shell's centre is the mean energy of the middle 80% of its filled states, over all its element's atoms, and its marks are the means around their 10% and 90% points. Its count includes its share of the bonds, so a formally empty shell has one too.", "What a shell has below the lowest energy that is counted, as in the 2s bands of N, O and F, is left out, so its count can be short.", "Energies are from the valence-band top, and states are counted down to −12 eV. A shell may have gaps between its marks, so its centre is a mean and needn't be a level. Weight in a distant band can pull a mark far out, and the centre too.", "The U lowers the filled states of the shell that it acts on and raises the empty ones, so these figures depend on its size.", "The shares of the highest filled and the lowest empty state are means over any states that are degenerate with them. Those within 0.3 eV can differ, since a flatter band nearby can outweigh that state.", "The rest of the states lies in shells that aren't named, such as most elements' outer s, or in no orbital, as between the atoms. Most metals' empty p shells aren't projected on, so their neighbours' counts and shares take in part of that weight.", "The remaining notes are on the crystal's structure and ground state.", "In our tests on oxides, the gap in r²SCAN with a U missed measured ones by 0.5 eV on average, and was about as often too wide as too narrow.", "r²SCAN+U can choose the wrong magnetic order, or give one to a crystal that really has none.", "With a U, an order of the d orbitals can distort a crystal far more than it really does."], "caution": "The crystal's structure or ground state is in some doubt; see the notes after the results.", "structure": {"cell": {"a": 8.391, "b": 8.356, "c": 6.07, "beta": 132.62}, "sites": [["Mn", "4c", 0.25, 0.25, 0], ["Mn", "4e", 0, 0.3821, 0.25], ["Fe", "4a", 0, 0, 0], ["O", "8f", 0.0192, 0.2384, 0.0004], ["O", "8f", 0.2251, 0.0161, 0.9638]], "relaxed_in": "r²SCAN+U (U = 1.7 eV on Mn and 2.5 eV on Fe)", "starting_structure": "a calculated one from the Materials Project"}, "values": {"filled_shells": {"Mn 3d": {"electrons_per_atom": 5.0, "centre_eV": -3.53, "lower_mark_eV": -6.1, "upper_mark_eV": -1.2}, "Fe 3d": {"electrons_per_atom": 5.7, "centre_eV": -6.59, "lower_mark_eV": -7.9, "upper_mark_eV": -2.5}, "O 2p": {"electrons_per_atom": 5.2, "centre_eV": -4.16, "lower_mark_eV": -6.6, "upper_mark_eV": -1.6}}, "shares_within_0.3_eV_of_the_valence_band_top_percent": {"O 2p": 52, "Mn 3d": 40, "Fe 3d": 6, "the rest": 3}, "shares_within_0.3_eV_of_the_conduction_band_bottom_percent": {"Mn 3d": 38, "O 2p": 28, "Fe 3d": 27, "the rest": 6}, "shares_of_the_highest_filled_state_percent": {"O 2p": 56, "Mn 3d": 37, "Fe 3d": 4, "the rest": 2}, "shares_of_the_lowest_empty_state_percent": {"Mn 3d": 52, "O 2p": 33, "Fe 3d": 4, "the rest": 11}, "other_spins_edge_below_the_valence_band_top_eV": 0.97, "other_spins_edge_above_the_conduction_band_bottom_eV": 1.74, "top_and_bottom_have_opposite_spins": false}, "ground_state": {"method": "r²SCAN+U", "program": "our DFT code", "energy_above_hull_meV_per_atom": 8, "magnetic_order": "ferrimagnetic", "kind_of_order_is_decided_in_this_method": false}, "notes_on_the_results": {"notes": ["The remaining notes are on the crystal's structure and ground state.", "The electrons with a U may settle in several states, and this is the lowest that a search found in this cell.", "Another order lies too close to the ground state for the kind of order to be decided.", "The search for its ground state included starts in which octahedra of Mn had been given a Jahn–Teller distortion, and the lowest state came from those. Other distortions weren't searched for, so the crystal may be unstable against one.", "Its competing phases had fewer starts in their searches, so one with Mn may have a lower state too, which would raise the energy above the hull."]}, "run_times": {"this_property": ["Our DFT code, r²SCAN+U single point with density of states (14 atoms, 150 k-points, 1,573-point k-mesh for the density of states, spin-polarised): 2.5 min on 16 vCPUs (Intel Xeon)."]}}